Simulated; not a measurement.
{"formula": "Cs4RbI5", "space_group": "I4/mmm", "property": "orbital make-up of the electronic states", "method": {"name": "r²SCAN+rVV10, with Löwdin's projections of the states", "program": "our DFT code", "known_error": "In our tests on 61 crystals, our DFT code and VASP agreed within 0.05 eV on a centre and 1 point on a share nine times in ten, but another choice of orbitals often changes a share by 10 to 60% of itself, and typically moves a centre by 0.1 eV, or by 0.3 for an early metal's d and 0.7 for a metal's p."}, "notes": ["Our DFT code projects the states on free atoms' orbitals, made orthogonal by Löwdin's method, and our own script averages over energy, so counts and shares are approximate.", "A shell's centre is the mean energy of the middle 80% of its filled states, over all its element's atoms, and its marks are the means around their 10% and 90% points. Its count includes its share of the bonds, so a formally empty shell has one too.", "Energies are from the valence-band top, and states are counted down to −17 eV. A shell may have gaps between its marks, so its centre is a mean and needn't be a level. Weight in a distant band can pull a mark far out, and the centre too.", "The shares of the highest filled and the lowest empty state are means over any states that are degenerate with them. Those within 0.3 eV can differ, since a flatter band nearby can outweigh that state.", "The empty d shell of Cs isn't projected on, so the other atoms' shares take in part of that weight.", "These states are calculated without spin–orbit coupling, which would split Cs 5p, I 5p and Rb 4p.", "The remaining notes are on the crystal's structure and ground state.", "The gap of a halide in r²SCAN+rVV10 is typically 25 to 35% too narrow, by our tests.", "With spin–orbit coupling a gap in r²SCAN+rVV10 is usually too narrow, so it needn't be nearer the real one than the gap without."], "caution": "Some of these results are doubtful; see the notes after them.", "values": {"filled_shells": {"Cs 5p": {"electrons_per_atom": 6.0, "centre_eV": -6.81, "lower_mark_eV": -6.9, "upper_mark_eV": -6.7}, "Rb 4p": {"electrons_per_atom": 6.0, "centre_eV": -9.51, "lower_mark_eV": -9.6, "upper_mark_eV": -9.4}, "I 5p": {"electrons_per_atom": 5.8, "centre_eV": -0.35, "lower_mark_eV": -0.7, "upper_mark_eV": -0.1}}, "shares_within_0.3_eV_of_the_valence_band_top_percent": {"I 5p": 97, "the rest": 3}, "shares_within_0.3_eV_of_the_conduction_band_bottom_percent": {"I 5p": 2, "the rest": 98}, "shares_of_the_highest_filled_state_percent": {"I 5p": 98, "the rest": 2}, "shares_of_the_lowest_empty_state_percent": {"the rest": 100}}, "structure": {"cell": {"a": 5.383, "c": 38.001}, "sites": [["Cs", "4e", 0, 0, 0.1988], ["Cs", "4e", 0, 0, 0.4007], ["Rb", "2a", 0, 0, 0], ["I", "2b", 0, 0, 0.5], ["I", "4e", 0, 0, 0.0971], ["I", "4e", 0, 0, 0.2997]], "relaxed_in": "r²SCAN+rVV10", "starting_structure": "a calculated one from the Alexandria database"}, "ground_state": {"method": "r²SCAN+rVV10", "program": "our DFT code", "energy_above_hull_meV_per_atom": 38, "magnetic_order": "none"}, "notes_on_the_results": {"notes": ["The highest energy at which Cs 5p holds most of the states is −6.67 eV, and the next band begins 5.75 eV above that. The highest energy at which Rb 4p holds most of the states is −9.37 eV, and the next band begins 2.35 eV above that.", "The rest of the states lies in shells that aren't named, such as most elements' outer s, or in no orbital, as between the atoms. At the conduction-band bottom it is so large that the named shells are a poor description. Most metals' empty p shells aren't projected on, so their neighbours' counts and shares take in part of that weight."]}, "run_times": {"this_property": ["Our DFT code, r²SCAN+rVV10 single point with density of states (10 atoms, 5×5×5 k-mesh, 11×11×11 k-mesh for the density of states): 25 s on 16 vCPUs (AMD EPYC)."]}}